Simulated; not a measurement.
{"formula": "CsZnCrTe3", "space_group": "P2_1/m", "property": "magnetocrystalline anisotropy and orbital moments", "method": {"name": "r²SCAN with spin–orbit coupling, in the projected form, by second variation", "program": "dft", "known_error": "On insulators with first-row d³ or high-spin d⁵ ions in our tests, it missed the measured anisotropy by up to 0.35 meV per magnetic atom. On eight of those in the DFT code, second variation missed by up to 0.13 meV, which was half of that crystal's measured value, and gave the wrong sign for one with a tiny anisotropy. r²SCAN has no unique form for spins that can tilt. On 60 random magnets with small cells, in the DFT code but with older PAW data and coarser k-meshes, the spin–orbit part in its multicollinear form, which we trust less, differed from the projected form's by a median of 21%, and had the other sign for 6. In the projected form, second variation came within 10% of self-consistent runs for 56 of the 58 of those that had both."}, "notes": ["These values belong to the calculated collinear order, which may well not be the real one, and another order would have others.", "The anisotropy is for 0 K, and includes the dipolar energy. We haven't tested the orbital moments against measurements.", "An element's sites are numbered as they come in the structure.", "The remaining notes are on the crystal's structure and ground state.", "Without a U, the gap in r²SCAN+rVV10 of a compound with moments on an open d shell can be several times too narrow.", "With spin–orbit coupling a gap in r²SCAN+rVV10 is usually too narrow, so it needn't be nearer the real one than the gap without.", "r²SCAN+rVV10 can choose the wrong magnetic order, or give one to a crystal that really has none."], "caution": "Some of these results are doubtful; see the notes after them.", "values": {"anisotropy_constant_MJ_per_m3": 0.059, "anisotropy_energy_meV_per_magnetic_atom": 0.072, "easy_axis": "[1 0 0.61]", "hard_axis": "[−0.42 0 1]", "direction_is_clear_of_the_known_error": false, "spin_magnetisation_T": 0.18, "orbital_moments_μB": {"spins along [1 0 0.61]": {"Cr": 0.023, "Te1": 0.011, "Te2": 0.027, "Te3": 0.003}, "spins along b": {"Cr": 0.02, "Te1": 0.009, "Te2": 0.031, "Te3": 0.004}}}, "structure": {"cell": {"a": 9.599, "b": 4.176, "c": 10.629, "beta": 113.46}, "sites": [["Cs", "2e", 0.2263, 0.25, 0.2543], ["Zn", "2e", 0.0764, 0.25, 0.6056], ["Cr", "2e", 0.6694, 0.25, 0.1401], ["Te", "2e", 0.1348, 0.25, 0.8647], ["Te", "2e", 0.5208, 0.25, 0.8631], ["Te", "2e", 0.7742, 0.25, 0.4384]], "relaxed_in": "r²SCAN+rVV10", "starting_structure": "a calculated one from the Alexandria database"}, "ground_state": {"method": "r²SCAN+rVV10", "program": "dft", "energy_above_hull_meV_per_atom": 29, "magnetic_order": "ferromagnetic", "kind_of_order_is_decided_in_this_method": false}, "notes_on_the_results": {"notes": ["Spin–orbit coupling is added to the collinear state by second variation. In r²SCAN the spin moments within atomic spheres are Cr 3.21, Te1 −0.07, Te2 −0.18 μB. Without spin–orbit coupling, and on a rough k-mesh, the gap is about 0.6 eV.", "The easiest direction comes out as [1 0 0.61]. Spins along b cost 0.072 meV per magnetic atom more, and along [−0.42 0 1], the hardest, 0.143. The barrier between the first two is K = 0.059 MJ/m³, to within about 0.001 from the k-points and their smearing. In our tests on insulators semilocal functionals have missed by as much as this K, so which direction is easiest is in some doubt.", "In meV per magnetic atom, the energy along b less that along [1 0 0.61] is made of +0.083 from spin–orbit coupling in second variation and −0.012 from the dipolar fields between the atoms (without a sample's shape). Half the change in each element's spin–orbit energy is Cs +0.002, Zn +0.005, Cr +0.051, Te +0.052. That splits what two elements cause together equally between them, and would add up to the first part if second order were exact.", "Orbital moments are means over a site's atoms, projected on orthogonalised (Löwdin) atomic orbitals, in second variation, and positive where parallel to the atom's spin.", "The anisotropy field 2|K|/M would be 0.82 T and the hardness 1.52, but no field, magnetic hardness or energy product is given as a value where μ₀M is under 0.2 T.", "The dipolar part is summed over the spin density of the run without spin–orbit coupling. It leaves out each atom's field on itself, taking an atom to be all the points that lie nearest to it. With touching spheres as the atoms, it would be −0.011 meV per magnetic atom, in place of −0.012.", "In its projected form, r²SCAN sees the spin density only along the direction that is being tested, so a tilt of the spins away from that direction has no exchange field.", "The finest k-mesh has 384 points, with a smearing of 0.05 eV. The directions are compared by their free energies at that smearing. The PAW data and the cutoff, of 528 eV, are the defaults of the DFT code.", "The remaining notes are on the crystal's structure and ground state.", "The magnetic order is undecided, since the lowest states are too close to rank with confidence.", "The gap depends on the order: in r²SCAN+rVV10 and on the same k-points, another state, with opposed spins and no net moment, has a gap that is 0.10 eV wider."]}, "run_times": {"this_property": ["r²SCAN single point (12 atoms, 48 k-points, spin-polarised): 31 s on 4 vCPUs (Intel Xeon).", "NumPy and SciPy, dipolar sum over the spin density: 12 s on 4 vCPUs (Intel Xeon).", "r²SCAN single point with force-theorem magnetic anisotropy, continued from the converged state, 2 runs (12 atoms, 48 k-points, spin-polarised): 61 s and 3.6 min (384-point k-mesh for the non-self-consistent bands) on 4 vCPUs (Intel Xeon).", "Together these used 21 vCPU-minutes."]}}